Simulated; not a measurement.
{"formula": "K2AlF5·H2O", "space_group": "Cmcm", "property": "electronic permittivity and Born charges", "method": {"name": "HSE06 perturbation theory, with the ions held, on the structure from r²SCAN", "program": "dft", "known_error": "In our tests of HSE06 on 19 crystals without moments, the electronic permittivity was typically 2% from the measured one, and at worst 35% too low, but no tested crystal was molecular or hydrogen-bonded."}, "notes": ["The indices and the reflectance, at normal incidence, hold well below the gap and above the vibrations, and the polarisability is by Clausius and Mossotti's relation. A single permittivity is a mean over directions, and the single index and the reflectance follow from the mean electronic permittivity. The principal indices are listed lowest first, and the birefringence is their spread.", "Tensors have x along a and y in the plane of a and b, and a Born tensor is that of the atom at its site's listed position, with a row for each direction of the field. An element's sites are numbered in the structure's order.", "The structure's stability wasn't tested in HSE06.", "The remaining notes are on the crystal's structure and ground state.", "The gap in r²SCAN is typically 20 to 30% too narrow, by our tests."], "values": {"electronic_permittivity": 1.92, "refractive_index": 1.39, "principal_refractive_indices": [1.379, 1.391, 1.392], "birefringence": 0.013, "reflectance_below_the_gap": 0.026, "electronic_polarisability_Å3_per_formula_unit": 7.61, "electronic_permittivity_tensor": [[1.9, 0, 0], [0, 1.94, 0], [0, 0, 1.94]], "born_charges_e": [{"site": "K", "mean": 1.18, "tensor": [[1.19, 0.06, 0], [0.05, 1.18, 0], [0, 0, 1.16]]}, {"site": "Al", "mean": 2.82, "tensor": [[2.69, 0, 0], [0, 2.78, 0.07], [0, -0.06, 2.99]]}, {"site": "O", "mean": -0.93, "tensor": [[-0.94, 0, 0], [0, -0.91, 0], [0, 0, -0.95]]}, {"site": "H", "mean": 0.5, "tensor": [[0.37, 0, 0], [0, 0.54, 0.24], [0, 0.23, 0.6]]}, {"site": "F1", "mean": -1.08, "tensor": [[-0.77, 0, 0], [0, -0.78, 0], [0, 0, -1.68]]}, {"site": "F2", "mean": -1.02, "tensor": [[-1.17, 0, 0], [0, -0.94, 0.01], [0, 0.04, -0.94]]}, {"site": "F3", "mean": -1.06, "tensor": [[-0.87, 0, 0], [0, -1.32, -0.1], [0, -0.17, -1.0]]}]}, "structure": {"cell": {"a": 9.045, "b": 7.992, "c": 7.489}, "sites": [["K", "8g", 0.2161, 0.2809, 0.25], ["Al", "4a", 0, 0, 0], ["O", "4c", 0, 0.5315, 0.25], ["H", "8f", 0, 0.3938, 0.6474], ["F", "4c", 0, 0.0016, 0.25], ["F", "8e", 0.1967, 0, 0], ["F", "8f", 0, 0.2238, 0.5]], "relaxed_in": "r²SCAN", "starting_structure": "a measured one from the Crystallography Open Database"}, "ground_state": {"method": "r²SCAN", "program": "dft", "energy_above_hull_meV_per_atom": 0, "magnetic_order": "none"}, "run_times": {"this_property": ["HSE06 single point (22 atoms, 8 k-points): 7 s on 16 vCPUs (AMD EPYC).", "HSE06 DFPT permittivity and Born charges with their ground state (22 atoms, 8 k-points, further k-points of its own for the field's response): 43 s on 16 vCPUs (AMD EPYC).", "Together these used 13 vCPU-minutes."]}}